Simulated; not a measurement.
{"formula": "CoHfF6", "space_group": "R-3", "property": "relaxed structure and formation energy", "method": {"name": "r²SCAN+U (U = 2.3 eV on Co)", "program": "dft", "known_error": "On oxides and halides with a U in our tests, it missed measured formation enthalpies by 0.03 eV per atom and volumes by 1% on average. Its competing phases and elements may have used any of our builds. Put on one zero, their energies agreed within 0.13 meV per atom in nine of ten, but about one magnetic run in fifty ended in another state."}, "notes": ["The values with spin–orbit coupling rest on a further run, with no atom moved and the spins started along c. All the others leave it out.", "The hull is built from a list of measured and predicted phases of these elements, in the same method. Most of those were relaxed by a learned potential and then loosely by DFT, which in a few left the potential's cell as it was.", "The energies of the metals with a U, and of O₂, F₂ and Cl₂, each have a shift that is fitted to measured formation enthalpies.", "In our tests on fluorides of Cr and Co, the method favoured the metal's higher valence by about 0.2 eV per metal atom, which bears on the energy above the hull.", "The formation energy is relative to Co's fitted energy, hcp Hf and F₂'s fitted energy.", "Its gap is called direct or indirect in the zone of the magnetic cell, which is twice as large as the crystal's primitive cell and folds its bands.", "In our tests on five chlorides and bromides, the gap in r²SCAN with a U was up to 1.5 eV too narrow. We have tested no fluoride, whose gap may be several eV too narrow.", "r²SCAN+U can choose the wrong magnetic order, or give one to a crystal that really has none."], "caution": "Some of these results are doubtful; see the notes after them.", "structure": {"cell": {"a": 5.443, "c": 13.874}, "sites": [["Co", "3a", 0, 0, 0], ["Hf", "3b", 0, 0, 0.5], ["F", "18f", 0.004, 0.4071, 0.2499]], "relaxed_in": "r²SCAN+U (U = 2.3 eV on Co)", "before_relaxation": {"source": "a calculated one from the Alexandria database", "space_group": "R-3", "cell": {"a": 5.5, "c": 14.094}, "sites": [["Co", "3a", 0, 0, 0], ["Hf", "3b", 0, 0, 0.5], ["F", "18f", 0.0039, 0.4181, 0.2492]]}}, "values": {"formation_energy_eV_per_atom": -3.429, "energy_above_hull_meV_per_atom": 15, "band_gap_eV": 4.06, "gap_is_direct": false, "least_direct_gap_eV": 4.1, "density_g_per_cm3": 4.92, "volume_Å3_per_atom": 14.83, "magnetic_order": "antiferromagnetic", "kind_of_order_is_decided_in_this_method": true, "net_moment_μB_per_formula_unit": 0.0, "formation_energy_with_spin_orbit_eV_per_atom": -3.427, "band_gap_with_spin_orbit_eV": 4.06, "dimensions_of_bonding": 3, "is_polar": false, "nearest_neighbours_Å": {"Hf–F": 2.0, "Co–F": 2.03}, "neighbours": {"Co": "6 F at 2.03 Å [CoF₆ octahedron]", "Hf": "6 F at 2.00 Å [HfF₆ octahedron]", "F": "1 Hf at 2.00 Å and 1 Co at 2.03 Å (Hf–F–Co 150°)"}, "shortest_distances_of_other_pairs_Å": {"Co–Hf": 3.9}, "lowest_mixture_of_other_formulas": [{"formula": "HfF4", "space_group": "P4_2/m", "share_of_atoms": 0.625, "formation_energy_eV_per_atom": -4.093, "structure_is_by_analogy": true}, {"formula": "CoF2", "space_group": "P4_2/mnm", "share_of_atoms": 0.375, "formation_energy_eV_per_atom": -2.363, "structure_is_from": "the Materials Project"}], "energy_above_that_mixture_meV_per_atom": 15}, "notes_on_the_results": {"notes": ["DFT reaches this structure both by itself and after a learned potential has taken the relaxation's first steps. No distortion of lower symmetry was looked for, except any that an order of spins or orbitals brings, so the crystal may be unstable against one.", "The lowest orders that were compared lie within 1 meV per magnetic atom of each other, so in this method the crystal would order only below about 10 K, if at all, unless other pairs of spins couple more strongly.", "Through its 6 F, Co shares corners with 6 Hf. Through its 6 F, Hf shares corners with 6 Co.", "The HfF₄ in the mixture lies 6 meV per atom below a measured form, which is in space group C2/c (COD 1539700).", "Another structure of this formula, one built by analogy with a form of MnHfF₆, in space group Fm-3m, lies 4 meV per atom above the crystal, which counts as a tie, and its volume is about 10% larger.", "Occupations of the d shells' natural orbitals, out of 1 for each spin, with U = 2.3 eV on Co: Co, majority 1.00 × 3, 0.99 × 2 and minority 1.00 × 2, 0.08 × 2, 0.03.", "The electrons with a U may settle in several states, and this is the lowest that a search found in this cell."]}, "run_times": {"relaxation_and_ground_state": ["The learned potential PET-OMat, first guess at the structure, which DFT may not use (8 atoms): 9 s on 4 vCPUs (AMD EPYC).", "r²SCAN+U single point, 14 runs: from 6 s (8 atoms, 4×4×4 k-mesh, light settings) to 23 s (16 atoms, 32 k-points, spin-polarised, light settings) on 4 vCPUs (AMD EPYC), summing to 2.8 min.", "r²SCAN+U single point (16 atoms, 200 k-points, spin-polarised): 30 s on 16 vCPUs (AMD EPYC).", "r²SCAN+U search for the lowest filling of the orbitals, 3 runs (spin-polarised, light settings): from 10 s (16 atoms, 12 k-points) to 1.8 min (8 atoms, 3×3×3 k-mesh) on 4 vCPUs (AMD EPYC), summing to 3.7 min.", "r²SCAN+U relaxation, 2 runs (8 atoms, 4×4×4 k-mesh, spin-polarised): 16 s (5 steps) and 24 s (10 steps) on 4 vCPUs (AMD EPYC).", "r²SCAN+U single point with band energies, 2 runs (16 atoms, 200 k-points, spin-polarised): 26 s (bands at 21 k-points) and 52 s (bands at 132 k-points) on 16 vCPUs (AMD EPYC).", "r²SCAN+U single point with band energies (16 atoms, 24 k-points, bands at 11 k-points, spin-polarised): 22 s on 4 vCPUs (AMD EPYC).", "r²SCAN+U+SOC single point with band energies (16 atoms, 24 k-points, bands at 11 k-points): 68 s on 16 vCPUs (AMD EPYC).", "Together these used 78 vCPU-minutes."]}}